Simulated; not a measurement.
{"step": "HCOOH* → HCOO* + H*", "covered_by": "dmbd*, 2 in the cell, or 1.2 a nm²", "abbreviations": {"dmbd": "2,3-dimethylbutadiene, C6H10"}, "face": "Ru(10-15)", "about": "Part of a network of reactions for the thermal atomic layer deposition of Ru on itself. The slab was cut from the crystal at rev-vdW-DF2's lattice (a = 2.711, c = 4.276 Å), and is 7.2 Å thick, with its lowest 50% of atoms held. It has narrow (0001) terraces, between steps of both close-packed sorts. In rev-vdW-DF2's tests of this slab with Cl, CO and an adatom, a finer k-mesh than the energies' moved an energy of adsorption by up to 0.01 eV (0.6%), a wider cell (where the site was the same) by 0.01 eV (0.6%), and more held layers by 0.13 eV (7.0%), where the percentages are of those energies' mean size.", "method": "Plane-wave PAW DFT in our DFT code. rev-vdW-DF2 made the structures and vibrations, from starts that learned potentials proposed, and r²SCAN+rVV10, optB88-vdW and RPBE are single points on those structures. optB88-vdW is close kin to rev-vdW-DF2, so their agreement shows little. RPBE has no dispersion, so it binds large fragments too weakly, to the slab and to each other. A star marks what is adsorbed. Energies are electronic, with no zero-point energy unless they say so. PET-MAD ran with D3 dispersion. The slab is Ru100, with its lowest 50 atoms held, in a cell of 1.69 nm² by 25 Å, with a dipole correction. Its k-mesh is 2×2 shifted for structures and 2×2 shifted for energies, which are extrapolated from a Gaussian smearing of 0.2 eV. Each energy had a search for lower electronic states. rev-vdW-DF2's also tested for a magnet, and the other methods have spin only where it found one. In a bond or a structure the slab's atoms are marked (s) and the layer's (l), and z is from the slab's highest atom under the layer alone. Atoms count as bonded within 1.22 times the sum of their covalent radii plus 0.1 Å, and hollows of different stacking aren't told apart. Wavenumbers are with the slab held still, so by the reduced mass the stretch of a bond to one of its atoms is too low, by up to about half where that atom is much the lighter. The layer is held still too, so the stretch of a heavy atom's bond to one of its light atoms can be several times too low. The layer's copies are spectators, and whatever the equation names is added to them. Every structure has that same count, which stay whole on the slab but are arranged anew, and its energy is taken against the layer alone, as its own search arranged it, which needn't be the lowest way. What is added can squeeze the spectators into the rest of a small cell, which can cost more than on a wide face at this coverage. Only a metal atom that is added, bare or in a complex, may bond to spectators, and not if one of its ligands is their like. Any other bond to one counts as another species, and so as another step. Whether such a layer would form, or last at a process's temperature, isn't tested here. Each reactant and product is at its lowest found, in a cell of its own with the whole layer.", "the_layer_alone_in_rev-vdW-DF2": {"copies_by_their_bonds": {"C to 1 Ru (×3); C to 2 Ru": 1, "C to 1 Ru (×2); C to 2 Ru (×2)": 1}}, "search": "The learned potential PET-MAD began 18 scans and 40 guesses with the bonds half made, tried tops in 96 further arrangements of the spectators, and refined the lowest. DFT tried 3 of its lowest paths, and a lower one may exist. Moves between sites, of the spectators too, are taken to be faster than the step.", "known_errors": ["Against 15 barriers of small molecules on Ru, Rh, Ir and NiAl, derived from measurements (three are those of functionals that match molecular beams, one of them RPBE), the mean absolute error was 0.41 eV (46% of the mean size) in rev-vdW-DF2, 0.50 (55%) in r²SCAN+rVV10, 0.35 (39%) in optB88-vdW and 0.16 (18%) in RPBE. On average rev-vdW-DF2 put the 7 from the gas 0.56 eV (77%) too low, the 5 splittings on the surface 0.29 eV (31%) too low and the 3 recombinations 0.28 eV (22%) too high. In rev-vdW-DF2, 29 differences between them of over 0.2 eV (0.87 on average) were 58% off, and 86% had the right sign. So rev-vdW-DF2 missed our pass mark (0.2 eV and 25%, with differences under 50% off and 85% right in sign). RPBE met it. Trends between faces are barely tested. No measured case had a halogen, a precursor or a large ligand, or was on Mo or a silicide.", "That check is of clean faces. Among spectators only two values were checked, water's binding among O on Ru and CO's barrier to burning among O on Rh (with 0.44 of a layer, against the measured 0.5), and the mean absolute error was 0.18 eV (20% of the mean size) in rev-vdW-DF2, 0.33 (37%) in r²SCAN+rVV10, 0.18 (21%) in optB88-vdW and 0.27 (30%) in RPBE. These are too few for a pass.", "A lower arrangement may exist. A fragment that is no step's reactant has seldom had such a start.", "Of 161 random states and tops on covered faces, a search twice as long from another seed found one lower by over 0.1 eV for 29 (18%), by 1.12 eV at most, and only a higher one for 25. It found one for 1 of the 2 that had none.", "In 14 random cases with no spin in the narrower cells, VASP's r²SCAN+rVV10 gave the saddles' heights over their two ends within 0.008 eV of this program's on average (1.0% of their mean size), and 0.04 eV at worst."], "outcome": "The top is a saddle that was converged on DFT's forces, with a negative curvature along its mode. DFT relaxations from its two sides gave the structures before and after it. Those could stop at 0.05 eV/Å, so either may be a shelf and no true minimum.", "top_above_the_reactants_eV": {"covered": {"rev-vdW-DF2": 0.46, "r²SCAN+rVV10": 0.54, "optB88-vdW": 0.44, "RPBE": 0.3, "range": "0.24 eV, 55% of their mean size (0.10 eV without RPBE)"}, "clean": {"rev-vdW-DF2": 0.47, "r²SCAN+rVV10": 0.6, "optB88-vdW": 0.44, "RPBE": 0.38}}, "top_above_the_free_molecule_eV": {"covered": {"rev-vdW-DF2": -0.87, "r²SCAN+rVV10": -1.05, "optB88-vdW": -0.89, "RPBE": -0.19, "range": "0.86 eV, 115% of their mean size (0.18 eV without RPBE)", "signs": "agree"}, "clean": {"rev-vdW-DF2": -0.83, "r²SCAN+rVV10": -1.0, "optB88-vdW": -0.85, "RPBE": -0.14}}, "top_above_the_products_eV": {"covered": {"rev-vdW-DF2": 1.75, "r²SCAN+rVV10": 1.9, "optB88-vdW": 1.79, "RPBE": 1.68, "range": "0.22 eV, 12% of their mean size (0.15 eV without RPBE)"}, "clean": {"rev-vdW-DF2": 1.73, "r²SCAN+rVV10": 1.92, "optB88-vdW": 1.74, "RPBE": 1.72}}, "reaction_energy_eV": {"covered": {"rev-vdW-DF2": -1.29, "r²SCAN+rVV10": -1.35, "optB88-vdW": -1.35, "RPBE": -1.38, "range": "0.09 eV, 7% of their mean size (0.06 eV without RPBE)", "signs": "agree"}, "clean": {"rev-vdW-DF2": -1.26, "r²SCAN+rVV10": -1.32, "optB88-vdW": -1.31, "RPBE": -1.34}}, "rise_of_the_top_from_the_clean_face_eV": {"rev-vdW-DF2": -0.04, "r²SCAN+rVV10": -0.05, "optB88-vdW": -0.04, "RPBE": -0.04, "range": "0.01 eV, of values near zero (0.01 eV without RPBE)", "signs": "agree"}, "rates": {"about": "By transition-state theory, at kT/h over the highest in free energy of the top and the two sides, with no tunnelling, diffusion or count of equivalent paths. Where two fragments meet, a constant is per site, and is to be multiplied by both coverages. The adsorbate's atoms vibrate harmonically on a rigid slab, with imaginary modes and those under 50 cm⁻¹ raised to that, which understates the entropy of what is loosely bound. They leave out the layer's own vibrations and the entropy of its arrangements.", "°C": [200, 300, 400], "forward": {"rev-vdW-DF2_zero_point_change_to_the_top_eV": -0.18, "rev-vdW-DF2_prefactor_over_the_top_at_300_°C_per_s": "4.4e+13", "log10_rate_constant_per_s": {"rev-vdW-DF2": [10.6, 11.2, 11.7], "r²SCAN+rVV10": [9.7, 10.4, 11.0], "optB88-vdW": [10.8, 11.4, 11.8], "RPBE": [12.3, 12.6, 12.8], "range": [2.6, 2.2, 1.8], "range_without_RPBE": [1.1, 1.0, 0.8]}}, "backward": {"rev-vdW-DF2_zero_point_change_to_the_top_eV": -0.08, "rev-vdW-DF2_prefactor_over_the_top_at_300_°C_per_s": "2.9e+13", "log10_rate_constant_per_s": {"rev-vdW-DF2": [-4.4, -1.2, 1.0], "r²SCAN+rVV10": [-6.0, -2.6, -0.1], "optB88-vdW": [-4.9, -1.6, 0.7], "RPBE": [-3.6, -0.6, 1.6], "range": [2.4, 2.0, 1.7], "range_without_RPBE": [1.6, 1.4, 1.1]}}, "from_the_gas": {"about": "Of an ideal gas that is trapped at every collision, and then either leaves or takes this step, on 15 sites a nm². It assumes a free way to where the path begins, which may be a ready hole in the layer, so the real chance may be orders of magnitude lower.", "collisions_per_site_and_s_at_10_Pa": [12000.0, 11000.0, 10000.0], "log10_chance_per_collision_if_the_way_in_is_free": {"rev-vdW-DF2": [0.0, 0.0, 0.0], "r²SCAN+rVV10": [0.0, 0.0, 0.0], "optB88-vdW": [0.0, 0.0, 0.0], "RPBE": [-0.4, -0.7, -0.9], "range": [0.4, 0.7, 0.9], "range_without_RPBE": [0.0, 0.0, 0.0]}}}, "in_rev-vdW-DF2": {"apart": {"HCOOH*": "O to 1 Ru (×2); C to 2 Ru", "H*": "H to 2 Ru", "HCOO*": "O to 1 Ru (×2)"}, "along_the_path": {"before": {"eV_against_the_top_on_the_structures_mesh": -0.15, "parting_O4–H5_Å": 1.04, "bonded": "O to 1 Ru"}, "top": {"eV_against_the_top_on_the_structures_mesh": 0.0, "parting_O4–H5_Å": 1.32, "bonded": "O to 1 Ru"}, "after": {"eV_against_the_top_on_the_structures_mesh": -1.36, "parting_O4–H5_Å": 2.61, "bonded": "O to 1 Ru (×2); H to 3 Ru"}}, "at_the_top": {"bonds_to_the_slab_Å": {"O1–Ru(s)": [2.11]}, "own_bonds_Å": {"O1–C2": 1.26, "C2–H3": 1.11, "C2–O4": 1.28}, "bader_charge_e": -0.38, "bader_charges_e": {"O1": -1.13, "C2": 1.57, "H3": 0.08, "O4": -1.08, "H5": 0.19}, "work_function_eV": {"the_layer_alone": 4.11, "with_it": 4.0}, "wavenumbers_cm-1": "1084i 54 59 98 199 297 304 663 756 906 963 1287 1319 1539 2949", "to_the_nearest_spectators_Å": ["O4–H(l) 2.64", "O1–H(l) 3.22"], "structure_Å": "O1 0.00 0.00 1.93; C2 0.88 -0.48 2.69; H3 0.68 -0.45 3.78; O4 2.00 -0.99 2.33; H5 2.05 -0.89 1.02; Ru(s) 0.32 -0.02 -0.16; H(l) 4.45 -0.01 2.15; H(l) -1.04 3.05 2.06"}}, "notes": ["Some of the clean face's values are from a cell of another width."], "doubts": ["The barrier to getting through the layer from the gas has no estimate here, and may be what limits this step.", "Some of these results are doubtful; see the notes after them."], "notes_on_the_results": {"doubts": ["In rev-vdW-DF2 1 of 4 starts of HCOOH* didn't stay as they were. The lowest of those became COOH* + H*, 0.30 eV below the given state, which may be short-lived.", "In rev-vdW-DF2 1 of 5 starts of HCOOH* on the clean face didn't stay as they were. The lowest of those became COOH* + H*, 0.36 eV below the given state, which may be short-lived."]}, "run_times": ["a search for a fragment's layers with the learned potential PET-MAD (180 atoms): 2,942 s on 16 vCPUs (AMD EPYC).", "anneals by molecular dynamics, and relaxations with a learned potential, and not DFT (132 atoms): 115 s on one shared H100.", "relaxations with a learned potential, and not DFT (132 atoms): 2 s on one shared H100.", "rev-vdW-DF2 relaxation of a slab in our DFT code, 4 runs (132 atoms): 190 to 670 s each on 16 vCPUs (AMD EPYC, Intel Xeon).", "rev-vdW-DF2 single point on a slab in our DFT code, with a search for lower electronic states, 3 runs (132 to 137 atoms): 56 to 722 s each on 16 vCPUs (AMD EPYC, Intel Xeon).", "a search for a fragment's poses with the learned potential PET-MAD (105 atoms): 786 s on 16 vCPUs (AMD EPYC).", "a search for a step's saddles with the learned potential PET-MAD, 2 runs (105 to 137 atoms): 2,265 to 2,862 s each on 16 vCPUs (AMD EPYC, Intel Xeon).", "a search for a fragment's poses among spectators with the learned potential PET-MAD (137 atoms): 549 s on 16 vCPUs (AMD EPYC).", "rev-vdW-DF2 search for a saddle and its ends in our DFT code, with the learned potential PET-MAD choosing the steps (137 atoms): 2,189 s on 16 vCPUs (AMD EPYC).", "r²SCAN+rVV10 single point on a slab in our DFT code, with a search for lower electronic states, 2 runs (132 to 137 atoms): 345 to 514 s each on 16 vCPUs (AMD EPYC, Intel Xeon).", "optB88-vdW single point on a slab in our DFT code, with a search for lower electronic states, 2 runs (132 to 137 atoms): 97 to 106 s each on 16 vCPUs (AMD EPYC, Intel Xeon).", "RPBE single point on a slab in our DFT code, with a search for lower electronic states, 2 runs (132 to 137 atoms): 42 to 69 s each on 16 vCPUs (AMD EPYC).", "rev-vdW-DF2 force constants of an adsorbate by finite differences in our DFT code (137 atoms): 1,211 s on 16 vCPUs (AMD EPYC)."]}